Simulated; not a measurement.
{"formula": "CaZrGe2O7", "space_group": "C2", "property": "Seebeck coefficient against doping and temperature", "of": {"carriers": "electrons"}, "method": {"name": "Boltzmann equation at a constant relaxation time, on HSE06's bands with spin–orbit coupling, as our own script fitted them to its levels and r²SCAN's", "program": "The DFT code and BoltzTraP2 26.3.1", "known_error": "In our only tests with gaps over 1 eV in r²SCAN, on three oxides and TiCoSb, whose gaps reach 2.2 eV, it fell short of all 14 measured coefficients, typically by a third."}, "notes": ["BoltzTraP2 interpolated the bands from 217 k-points that symmetry leaves distinct, and misses further points near the edges by about 1 meV.", "Each mass is that of one parabolic band with as many electrons and the same conductivity or Seebeck coefficient.", "The values without an axis are for grains of all orientations side by side. In so low a symmetry the axes are the conductivity's principal ones, which are found anew at each doping and temperature.", "While one sign of carrier conducts, the coefficient depends on how the relaxation time changes with energy, and not on its length. The second set of values has scattering in proportion to the density of states, which in doped crystals missed measurements by more, nearly always falling short, and sometimes had the wrong sign.", "The highest power factor is sought among the dopings of 10¹⁷ to 10²¹ per cm³ that give the coefficient the carriers' own sign, and leave the Fermi level within 0.5 eV of the gap.", "Doping only moves the Fermi level in the static crystal's bands, which is crude at 10²¹ per cm³. Phonon drag and polarons are left out, and whether the crystal can be so doped or so heated isn't calculated.", "The remaining notes are on the crystal's structure and ground state.", "The gap in r²SCAN is typically 20 to 30% too narrow, by our tests."], "caution": "Some of these results are doubtful; see the notes after them.", "structure": {"cell": {"a": 7.001, "b": 8.818, "c": 4.885, "beta": 101.56}, "sites": [["Ca", "2a", 0, 0, 0], ["Zr", "2a", 0, 0.6059, 0], ["Ge", "4c", 0.22, 0.283, 0.4196], ["O", "2b", 0, 0.2141, 0.5], ["O", "4c", 0.1106, 0.7922, 0.2686], ["O", "4c", 0.1903, 0.452, 0.2293], ["O", "4c", 0.2313, 0.6352, 0.7955]], "relaxed_in": "r²SCAN", "starting_structure": "a calculated one from the Open Quantum Materials Database"}, "values": {"net_doping_per_cm3": [1e+18, 1e+19, 1e+20, 1e+21], "seebeck_coefficient_microvolt_per_K": {"300 K": [-404, -213, -69, null], "600 K": [-495, -299, -126, -44], "900 K": [-552, -355, -172, -67]}, "seebeck_coefficient_with_scattering_by_density_of_states_microvolt_per_K": {"300 K": [-353, -168, -41, null], "600 K": [-442, -248, -81, 48], "900 K": [-493, -297, -115, 30]}, "seebeck_coefficient_by_axis_microvolt_per_K": {"best conducting": {"300 K": [-405, -214, -70, null], "600 K": [-497, -302, -129, -55], "900 K": [-558, -361, -180, -80]}, "second": {"300 K": [-404, -213, -69, null], "600 K": [-495, -299, -126, -47], "900 K": [-552, -356, -174, -68]}, "third": {"300 K": [-403, -212, -67, null], "600 K": [-491, -295, -120, -13], "900 K": [-542, -345, -160, -35]}}, "conductivity_over_relaxation_time_1e18_per_ohm_m_s": {"300 K": [0.055, 0.55, 5.1, null], "600 K": [0.052, 0.52, 4.9, 26], "900 K": [0.047, 0.47, 4.4, 23]}, "conductivity_over_relaxation_time_by_axis_1e18_per_ohm_m_s": {"best conducting": {"300 K": [0.064, 0.64, 6.0, null], "600 K": [0.061, 0.61, 5.8, 37], "900 K": [0.057, 0.57, 5.3, 31]}, "second": {"300 K": [0.055, 0.54, 5.0, null], "600 K": [0.052, 0.51, 4.8, 26], "900 K": [0.047, 0.47, 4.3, 23]}, "third": {"300 K": [0.047, 0.47, 4.2, null], "600 K": [0.044, 0.43, 4.0, 15], "900 K": [0.039, 0.38, 3.5, 14]}}, "fermi_level_above_the_conduction_band_bottom_eV": {"300 K": [-0.06, 0.01, 0.15, null], "600 K": [-0.17, -0.04, 0.13, 0.48], "900 K": [-0.31, -0.12, 0.09, 0.42]}, "conductivity_mass_in_electron_masses": {"300 K": [0.51, 0.51, 0.55, null], "600 K": [0.54, 0.54, 0.58, 1.1], "900 K": [0.59, 0.6, 0.64, 1.2]}, "seebeck_mass_in_electron_masses": {"300 K": [0.5, 0.5, 0.51, null], "600 K": [0.5, 0.51, 0.51, 0.74], "900 K": [0.52, 0.53, 0.54, 0.76]}, "highest_power_factor_over_relaxation_time_1e10_W_per_m_K2_s": {"300 K": 2.9, "600 K": 7.7, "900 K": 13}, "doping_at_that_power_factor_per_cm3": {"300 K": 3e+19, "600 K": 8e+19, "900 K": 2e+20}, "seebeck_coefficient_at_that_power_factor_microvolt_per_K": {"300 K": -138, "600 K": -140, "900 K": -144}, "gap_of_these_bands_eV": 6.0}, "ground_state": {"method": "r²SCAN", "program": "dft", "energy_above_hull_meV_per_atom": 5, "magnetic_order": "none"}, "notes_on_the_results": {"notes": ["The bands are r²SCAN's, corrected by a fit to HSE06's own levels at 57 k-points. Near the edges the fit misses a point that is left out of it by about 2 meV, on average.", "The bands have a gap of 6.00 eV, against a gap of 4.86 eV in r²SCAN with spin–orbit coupling.", "Within 0.3 eV of their bottom, the conduction bands have minima at Γ (one valley).", "A null Seebeck coefficient at one doping is where the Fermi level would lie over 0.5 eV beyond the gap, which wasn't calculated."]}, "run_times": {"this_property": ["r²SCAN+SOC single point with band energies, 5 runs (11 atoms, 75 k-points): from 9 s (bands at 11 k-points) to 31 s (bands at 89 k-points) on 16 vCPUs (AMD EPYC), summing to 88 s.", "Gaussian-process model of a hybrid's correction to the bands, 3 runs: 2 to 3 s each on 4 vCPUs (AMD EPYC), summing to 7 s.", "HSE06+SOC single point with band energies, 2 runs (11 atoms, 24 k-points, light settings): 78 s (bands at 20 k-points) and 93 s (bands at 26 k-points) on 16 vCPUs (AMD EPYC).", "BoltzTraP2, band interpolation and Boltzmann transport (11 atoms, 24 bands, 217 irreducible k-points): 10 s on 4 vCPUs (AMD EPYC).", "BoltzTraP2, band interpolation and search for valleys (11 atoms, 24 bands, 217 irreducible k-points): 3 s on 4 vCPUs (AMD EPYC).", "Together these used 70 vCPU-minutes."]}}